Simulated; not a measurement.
{"step": "AlH(dmap)* → AlH* + dmap*", "abbreviations": {"dmap": "1-dimethylamino-2-propoxide, C5H12NO"}, "face": "θ-CuAl₂(101)", "about": "Part of a network of reactions for the thermal atomic layer deposition of CuAl2 on itself. The slab was cut from the crystal at rev-vdW-DF2's lattice (a = 6.044, c = 4.870 Å), and is 6.3 Å thick, with its lowest 42% of atoms held and Al and Cu outermost. In rev-vdW-DF2 its surface energy is 20% above that of the lowest face that was tried, (001), at chemical potentials midway between those of the film's equilibria with its two neighbouring solids. In rev-vdW-DF2's tests of this slab with Cl, CO and an adatom, a finer k-mesh than the energies' moved an energy of adsorption by up to 0.03 eV (2.5%), a wider cell (where the site was the same) by 0.01 eV (1.1%), and more held layers by 0.11 eV (10.4%), where the percentages are of those energies' mean size. By rev-vdW-DF2's static energies this ending would take up more Al even at the film's Al-poor limit, so a lone fragment here binds to a face that would probably be partly covered. The film is taken to be this form of the crystal, though it may grow in another, or be amorphous.", "method": "Plane-wave PAW DFT in our DFT code. rev-vdW-DF2 made the structures and vibrations, from starts that learned potentials proposed, and r²SCAN+rVV10, optB88-vdW and RPBE are single points on those structures. optB88-vdW is close kin to rev-vdW-DF2, so their agreement shows little, and RPBE has no dispersion, so it binds large fragments too weakly. A star marks what is adsorbed. Each fragment is alone in its cell on a clean face, where a film that grows is crowded and rough. Energies are electronic, with no zero-point energy unless they say so. The slab is Al48Cu24, with its lowest 30 atoms held, in a cell of 1.41 nm² by 25 Å, with a dipole correction. Its k-mesh is 2×2 shifted for structures and 3×3 shifted for energies, which are extrapolated from a Gaussian smearing of 0.2 eV. Each energy had a search for lower electronic states. rev-vdW-DF2's also tested for a magnet, and the other methods have spin only where it found one. Wavenumbers are with the slab held still, so by the reduced mass the stretch of a bond to one of its atoms is too low, by up to about half where that atom is much the lighter. Reactants and products are each at their lowest found, and apart, from runs that aren't among those timed here. Atoms count as bonded within 1.22 times the sum of their covalent radii plus 0.1 Å, and hollows of different stacking aren't told apart.", "search": "The learned potential PET-MAD began 32 scans, and refined the lowest, which it also tried at 24 other places. Another learned potential climbed from 32 copies of the lowest tops. DFT tried 2 of the lowest paths, and a lower one may exist. Moves between sites and conformers are taken to be faster than the step. One calculator jumped between all these structures, which is the likely cause of any warning on its trajectory's energy.", "known_errors": ["Against 15 barriers of small molecules on Ru, Rh, Ir and NiAl, derived from measurements (three are those of functionals that match molecular beams, one of them RPBE), the mean absolute error was 0.41 eV (46% of the mean size) in rev-vdW-DF2, 0.50 (55%) in r²SCAN+rVV10, 0.35 (39%) in optB88-vdW and 0.16 (18%) in RPBE. On average rev-vdW-DF2 put the 7 from the gas 0.56 eV (77%) too low, the 5 splittings on the surface 0.29 eV (31%) too low and the 3 recombinations 0.28 eV (22%) too high. In rev-vdW-DF2, 29 differences between them of over 0.2 eV (0.87 on average) were 58% off, and 86% had the right sign. So rev-vdW-DF2 missed our pass mark (0.2 eV and 25%, with differences under 50% off and 85% right in sign). RPBE met it. Trends between faces are barely tested. No measured case had a halogen, a precursor or a large ligand, or was on Mo or a silicide.", "In all 26 whole reactions that were checked against tabulated enthalpies (of metal halides, carbonyls and RuO₄), all four methods put the way from the gaseous precursor to the film too far uphill, by a mean 1.6 to 1.9 eV a molecule (47% to 57% of the mean size). Their spread doesn't show this error, and how it's shared among the steps is unknown.", "A random 162 steps were searched again on PET-MAD alone, about three times as hard and from another seed. In rev-vdW-DF2 its top was over 0.1 eV lower (about 14% of a typical barrier) in 24, and that much higher in 11. Only 10 of the lower ones were converged saddles that lead to the products, and those were at most 0.5 eV lower.", "As a test of the program alone, VASP made r²SCAN+rVV10 single points on the same structures for 1099 steps of smaller fragments without spin. Its barriers differed from our DFT code's by a mean 0.004 eV (0.6% of their mean size), and by at most 0.03."], "outcome": "The top is a saddle that was converged on DFT's forces, with a negative curvature along its mode. DFT relaxations from its two sides gave the structures before and after it. Those could stop at 0.05 eV/Å, so either may be a shelf and no true minimum. It's the highest point of a path of several stages, not all of which DFT followed.", "top_above_the_reactants_eV": {"rev-vdW-DF2": 1.09, "r²SCAN+rVV10": 1.33, "optB88-vdW": 1.1, "RPBE": 1.15, "range": "0.24 eV, 21% of their mean size (0.24 eV without RPBE)"}, "reaction_energy_eV": {"rev-vdW-DF2": 0.55, "r²SCAN+rVV10": 0.7, "optB88-vdW": 0.6, "RPBE": 0.69, "range": "0.15 eV, 24% of their mean size (0.15 eV without RPBE)", "signs": "agree"}, "rates": {"about": "By transition-state theory, at kT/h over the highest in free energy of the top and the two sides, with no tunnelling, diffusion or count of equivalent paths. Where two fragments meet, a constant is per site, and is to be multiplied by both coverages. The adsorbate's atoms vibrate harmonically on a rigid slab, with imaginary modes and those under 50 cm⁻¹ raised to that, which understates the entropy of what is loosely bound.", "°C": [200, 300, 400], "forward": {"rev-vdW-DF2_zero_point_change_to_the_top_eV": -0.04, "rev-vdW-DF2_prefactor_over_the_top_at_300_°C_per_s": "1.6e+12", "log10_rate_constant_per_s": {"rev-vdW-DF2": [1.0, 3.0, 4.4], "r²SCAN+rVV10": [-1.6, 0.8, 2.5], "optB88-vdW": [0.8, 2.8, 4.3], "RPBE": [0.3, 2.4, 3.9], "range": [2.6, 2.2, 1.9], "range_without_RPBE": [2.6, 2.2, 1.9]}}, "backward": {"rev-vdW-DF2_zero_point_change_to_the_top_eV": 0.02, "rev-vdW-DF2_prefactor_over_the_top_at_300_°C_per_s": "1.1e+12", "log10_rate_constant_per_s": {"rev-vdW-DF2": [6.2, 7.2, 7.9], "r²SCAN+rVV10": [5.1, 6.3, 7.2], "optB88-vdW": [6.5, 7.5, 8.1], "RPBE": [6.9, 7.8, 8.4], "range": [1.8, 1.5, 1.2], "range_without_RPBE": [1.4, 1.2, 0.9]}}}, "in_rev-vdW-DF2": {"apart": {"AlH(dmap)*": "Al to 2 Al and 1 Cu; O to 1 Al", "AlH*": "Al to 5 Al and 1 Cu", "dmap*": "O to 2 Al; N to 1 Al"}, "along_the_path": {"before": {"eV_against_the_top_on_the_structures_mesh": -0.2, "parting_Al1–O8_Å": 1.88, "bonded": "Al to 4 Al and 1 Cu; O to 1 Al"}, "top": {"eV_against_the_top_on_the_structures_mesh": 0.0, "parting_Al1–O8_Å": 2.51, "bonded": "Al to 3 Al and 1 Cu; O to 2 Al; N to 1 Al"}, "after": {"eV_against_the_top_on_the_structures_mesh": -0.06, "parting_Al1–O8_Å": 3.23, "bonded": "Al to 3 Al and 2 Cu; O to 2 Al; N to 1 Al"}}, "at_the_top": {"bonds_to_the_slab_Å": {"Al1–Cu(s)": [2.52], "Al1–Al(s)": [2.65, 2.67, 2.96], "O8–Al(s)": [1.89, 2.04], "N12–Al(s)": [2.28]}, "own_bonds_Å": {"C2–C6": 1.52, "C6–O8": 1.46, "C6–C9": 1.51, "C9–N12": 1.49, "N12–C13": 1.48, "N12–C17": 1.48, "Al1–H21": 1.61}, "bader_charge_e": -0.43, "bader_charges_e": {"Al1": 1.31, "C2": 0.01, "C6": 0.43, "O8": -1.46, "C9": 0.29, "N12": -1.08, "C13": 0.28, "C17": 0.28}, "work_function_eV": {"clean": 4.6, "with_it": 3.46}, "d_band_centre_of_the_bonded_atoms_when_clean_eV": -3.3, "largest_move_of_a_slab_atom_Å": 1.17, "wavenumbers_cm-1": "53i 73 86 88 134 149 161 171 204 208 225 247 279 291 331 340 416 423 454 472 493 548 628 813 821 911 913 989 999 1038 1072 1080 1119 1160 1180 1226 1267 1302 1318 1362 1369 1389 1412 1423 1428 1431 1441 1444 1449 1450 1775 2869 2905 2908 2919 2941 2987 2992 2993 3008 3027 3027 3033", "structure_Å": "Al1 0.00 0.00 0.99; C2 -2.20 -2.34 3.29; H3 -3.11 -2.47 2.70; H4 -2.36 -2.82 4.27; H5 -2.03 -1.27 3.44; C6 -1.01 -2.98 2.60; H7 -1.21 -4.06 2.41; O8 -0.75 -2.37 1.30; C9 0.28 -2.81 3.38; H10 0.21 -3.30 4.37; H11 0.44 -1.74 3.53; N12 1.44 -3.36 2.63; C13 1.59 -4.81 2.89; H14 0.67 -5.34 2.64; H15 1.84 -4.98 3.95; H16 2.40 -5.21 2.26; C17 2.67 -2.67 3.10; H18 3.55 -3.12 2.61; H19 2.62 -1.61 2.83; H20 2.76 -2.79 4.19; H21 -0.31 0.12 2.56; Al(s) 0.16 -0.88 -1.83; Al(s) -1.98 0.62 -0.67; Cu(s) 2.09 -0.80 -0.17; Al(s) 1.60 1.83 -0.12; Al(s) 0.98 -3.01 0.42; Al(s) -2.01 -2.45 -0.12"}}, "notes_on_the_results": {"doubts": ["The top moves an atom of the slab by 1.17 Å, so it doesn't simply lie on the face as that was cut."]}, "run_times": ["a search for a fragment's poses with the learned potential PET-MAD (93 atoms): 1,029 s on 16 vCPUs (AMD EPYC).", "a search for a step's saddles with the learned potential PET-MAD (93 atoms): 2,281 s on 16 vCPUs (AMD EPYC).", "rev-vdW-DF2 search for a saddle and its ends in our DFT code, with the learned potential PET-MAD choosing the steps (93 atoms): 490 s on 16 vCPUs (AMD EPYC).", "rev-vdW-DF2 relaxation of a slab in our DFT code (72 atoms): 53 s on 16 vCPUs (Intel Xeon).", "rev-vdW-DF2 single point on a slab in our DFT code, with a search for lower electronic states, 3 runs (72 to 93 atoms): 18 to 305 s each on 16 vCPUs (AMD EPYC, Intel Xeon).", "r²SCAN+rVV10 single point on a slab in our DFT code, with a search for lower electronic states, 2 runs (72 to 93 atoms): 308 to 322 s each on 16 vCPUs (Intel Xeon).", "optB88-vdW single point on a slab in our DFT code, with a search for lower electronic states, 2 runs (72 to 93 atoms): 32 to 92 s each on 16 vCPUs (Intel Xeon).", "RPBE single point on a slab in our DFT code, with a search for lower electronic states, 2 runs (72 to 93 atoms): 27 to 169 s each on 16 vCPUs (AMD EPYC, Intel Xeon).", "searches for saddles and their ends with a learned potential, and not DFT (93 atoms): 10 s on one shared H100.", "rev-vdW-DF2 force constants of an adsorbate by finite differences in our DFT code, 4 runs (93 atoms): 506 to 882 s each on 16 vCPUs (AMD EPYC, Intel Xeon)."]}